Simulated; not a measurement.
{"material": "amorphous Al₆₉Si₃₁ oxide", "nominal_atomic_percent": {"Al": 25.99, "O": 62.34, "Si": 11.68}, "how_its_cells_were_made": "The learned potential PET-MAD-S 1.6 cooled 6 melts of about 100 atoms (starting temperature 3700 to 4400 K) at 81 to 96 K/ps, with its pressure corrected to DFT's, to 45% of their starting temperature, and then to 300 K in a few ps. VASP, in r²SCAN+rVV10 without spin, then relaxed each glass's atoms and volume at 0 K. Springs kept the hot anions from pairing. So fast a quench leaves more disorder than a real glass has, and the composition may really crystallise or unmix.", "cell": "Number 5 of 6. One cell's values scatter about the glass's.", "atoms_in_the_cell": {"Al": 26, "O": 63, "Si": 12}, "structure": {"method": "A learned potential's quench, last relaxed in r²SCAN+rVV10 by our DFT code.", "cubic_cell_side_angstrom": 10.621, "positions_angstrom": {"Al": [[4.58, 8.67, 5.12], [3.56, 2.02, 9.26], [7.61, 4.25, 4.61], [3.24, 9.42, 9.97], [3.38, 0.99, 1.6], [6.52, 6.8, 5.47], [9.54, 2.77, 2.57], [10.29, 8.58, 3.33], [6.83, 9.57, 6.88], [3.76, 10.6, 7.17], [9.43, 8.05, 6.36], [7.42, 1.8, 5.77], [3.48, 6.12, 1.54], [3.75, 5.96, 6.93], [2.41, 9.16, 2.58], [6.78, 1.15, 9.44], [0.92, 8.02, 0.59], [7.76, 0.2, 1.66], [4.27, 3.61, 1.3], [0.4, 9.32, 8.53], [0.82, 5.51, 5.63], [8.55, 7.62, 1.47], [2.8, 4.52, 4.21], [7.6, 9.53, 4.14], [6.3, 9.24, 9.95], [10.27, 5.3, 2.91]], "O": [[6.88, 2.59, 4.15], [5.85, 4.26, 1.74], [10.43, 0.02, 9.41], [4.98, 6.73, 2.13], [3.15, 0.21, 8.85], [3.66, 5.04, 0.09], [2.73, 6.13, 8.37], [5.27, 1.89, 9.32], [1.21, 8.66, 4.24], [0.18, 2.5, 10.09], [1.06, 5.18, 3.88], [0.61, 9.18, 1.9], [8.15, 6.28, 8.88], [7.51, 6.3, 1.52], [3.25, 2.3, 0.46], [4.81, 4.76, 7.55], [9.56, 8.31, 8.31], [6.69, 5.68, 3.92], [7.6, 7.95, 6.61], [6.88, 10.16, 8.51], [3.72, 9.05, 3.69], [9.91, 7.42, 0.13], [1.1, 5.06, 10.15], [0.02, 3.97, 1.68], [2.59, 5.66, 5.65], [0.61, 3.86, 6.13], [7.04, 5.05, 6.19], [3.52, 1.67, 6.79], [7.58, 0.07, 5.68], [2.43, 2.63, 4.49], [9.2, 8.89, 4.7], [2.86, 9.28, 6.33], [2.29, 7.39, 1.5], [8.42, 9.23, 2.32], [4.76, 1.22, 4.66], [2.7, 3.44, 8.77], [10.29, 1.8, 7.55], [4.74, 8.64, 9.7], [6.26, 2.55, 6.79], [10.59, 1.93, 3.62], [6.71, 0.23, 3.14], [0.35, 9.18, 6.74], [7.71, 8.3, 10.43], [8.37, 1.76, 9.31], [1.6, 8.65, 9.68], [4.35, 3.86, 5.01], [1.28, 0.46, 5.29], [10.16, 6.57, 5.94], [5.16, 9.79, 6.49], [6.97, 4.06, 8.75], [3.26, 4.59, 2.5], [4.84, 1.91, 2.22], [3.21, 9.97, 1.02], [9.83, 6.98, 2.66], [9.09, 4.47, 10.45], [6.66, 0.07, 0.32], [8.72, 2.97, 5.77], [6.33, 8.38, 4.49], [2.2, 0.63, 2.86], [8.95, 4.25, 3.45], [9.49, 4.26, 7.95], [4.82, 7.08, 6.02], [8.61, 1.66, 1.7]], "Si": [[6.2, 4.09, 7.32], [6.23, 5.74, 2.28], [2.61, 4.9, 9.41], [5.79, 1.56, 3.47], [3.87, 2.39, 5.4], [0.0, 3.99, 0.04], [1.45, 9.52, 5.59], [9.94, 1.51, 9.12], [8.39, 4.7, 9.02], [8.82, 7.55, 9.51], [9.98, 3.21, 6.82], [1.4, 1.43, 4.02]]}}, "density": {"method": "The volume that VASP's r²SCAN+rVV10 gave after the learned potential's quench.", "known_error": "It was 4% from the measured density (root mean square) in 45 oxide glasses and dense films.", "g_per_cm3": 2.84}, "thermal_conductivity": {"method": "Calculated by the harmonic theory of Allen and Feldman, in r²SCAN+rVV10 without spin, by our plane-wave PAW DFT code. That relaxed the cell's atoms again at its volume, to 0.003 eV/Å, and found its force constants by perturbation theory, at 500 eV and Γ. They were interpolated to 4×4×4 wavevectors, with the long-ranged forces of the Born charges. A mode's diffusivity sums its couplings to the others by the heat flux, and we gave that sum's delta function a Gaussian's standard deviation of 1.5 meV, which is four spacings of the lower half of the modes. The modes have Bose–Einstein statistics, and the structure is frozen at every temperature. Anharmonicity, the long free paths of sound waves, any electrons' heat and a film's interfaces are left out.", "known_error": "It usually reads low, and it failed its check on films. For about 55 bulk oxide glasses at room temperature, it gave a median 0.8 of the measured value, and 0.65 to 1.1 for eight in ten. About a quarter of those were measured as diffusivities, which we multiplied by our own heat capacities. For 19 oxide and nitride films the median was 0.8 too, but that range was 0.5 to 1.6, and it predicted the changes between one laboratory's films no better than assuming none. In–Zn and In–Ga–Zn oxides read 0.45 to 0.75, and no oxide of Hf or Zr could be checked. Other temperatures are nearly unchecked, and the cold values can be much lower still, as Si₃N₄'s was at 100 K.", "at_300_k_w_per_m_k": 1.18, "along_x_y_and_z_at_300_k_w_per_m_k": [1.21, 1.07, 1.26], "by_temperature_w_per_m_k": {"100 K": 0.491, "150 K": 0.749, "200 K": 0.94, "250 K": 1.08, "300 K": 1.18, "400 K": 1.31, "500 K": 1.39, "600 K": 1.44}}, "dielectric_response": {"method": "Perturbation theory in r²SCAN+rVV10 by our DFT code, on a shifted 2×2×2 mesh, with the ions' part from the harmonic modes at Γ. One soft mode can dominate that part in a cell.", "known_error": "These weren't themselves checked against measurements. In 356 oxide cells both constants were a median 2% above those of a method in VASP, whose static constant erred by about 25% against measured oxides. That one was 1.6 to 1.8 times too high for five of nine films with much La or Zr, and only 0.4 to 0.6 of the four highest measured constants, those of Nb₂O₅, SrTa₂O₆, LaLuO₃ and a bismuth borate.", "electronic_dielectric_constant": 2.6, "static_dielectric_constant": 6.65, "mean_born_charges_e": {"Al": 2.73, "O": -1.73, "Si": 3.18}}, "run_times": ["r²SCAN+rVV10 relaxation, perturbation theory with a field and Allen–Feldman sums in our DFT code (101 atoms): 339 s on 16 vCPUs (AMD EPYC)."]}